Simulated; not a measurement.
{"formula": "K3NaNi2Cl9", "space_group": "P-3m1", "property": "band gap", "method": {"name": "HSE06, without phonons or spin–orbit coupling", "program": "dft", "known_error": "In our tests HSE06 and r²SCAN disagreed on which magnets are half-metals, as on Co₂MnSi and Co₂FeSi, and we have no test of one spin's gap against measurement."}, "notes": ["HSE06 exaggerates a metal's splitting of the spins, and can make a half-metal of one that really has no such gap, or no moments.", "The calculation keeps the crystal's symmetry, so it could miss a gap that needs orbitals or charges to order, or atoms to pair.", "The remaining notes are on the crystal's structure and ground state.", "r²SCAN+U can choose the wrong magnetic order, or give one to a crystal that really has none."], "caution": "The crystal's structure or ground state is in some doubt; see the notes after the results.", "structure": {"cell": {"a": 6.933, "c": 8.686}, "sites": [["K", "1a", 0, 0, 0], ["K", "2d", "1/3", "2/3", 0.3318], ["Na", "1b", 0, 0, 0.5], ["Ni", "2d", "1/3", "2/3", 0.8356], ["Cl", "3e", 0.5, 0, 0], ["Cl", "6i", 0.1743, 0.8257, 0.6871]], "relaxed_in": "r²SCAN+U (U = 2.4 eV on Ni)", "starting_structure": "a calculated one from the Alexandria database"}, "values": {"band_gap_eV": 0.0, "gap_of_one_spin_eV": 3.29, "sizes_of_the_largest_moments_within_atomic_spheres_μB": {"Ni": 1.53}}, "ground_state": {"method": "r²SCAN+U", "program": "dft", "energy_above_hull_meV_per_atom": 79, "band_gap_eV": 0.0, "magnetic_order": "ferromagnetic", "kind_of_order_is_decided_in_this_method": false}, "notes_on_the_results": {"notes": ["It is a half-metal in HSE06: the minority spin has a gap of 3.29 eV, with the Fermi level about 0.4 eV above the gap's lower edge.", "In r²SCAN+U it is a half-metal too.", "The remaining notes are on the crystal's structure and ground state.", "The magnetic order is undecided, since the lowest states are too close to rank with confidence.", "The ground state's Fermi level lies about 0.2 eV below a gap of about 2.0 eV, with 1 hole between them for every 15 atoms.", "The crystal comes out as a metal with its U, which suits insulators: a U favours moments, and an order of charges or orbitals that would open a gap can be missed."]}, "run_times": {"this_property": ["HSE06 single point with band energies (15 atoms, 48 k-points, bands at 5 k-points, spin-polarised): 90 s on 16 vCPUs (Intel Xeon).", "HSE06 single point with band energies (15 atoms, 48 k-points, bands at 5 k-points, spin-polarised): 62 s on 32 vCPUs (Intel Xeon).", "PBEsol+U single point, 2 runs (15 atoms, 9 k-points, spin-polarised): 8 s each on 4 vCPUs (Intel Xeon).", "PBEsol+U search for the lowest filling of the orbitals (15 atoms, 9 k-points, spin-polarised, light settings): 7 s on 4 vCPUs (Intel Xeon).", "Together these used 59 vCPU-minutes."]}}